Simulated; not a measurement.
{"formula": "Pt4CuZn", "space_group": "P4/mmm", "property": "electric field gradients and quadrupole couplings", "method": {"name": "r²SCAN", "program": "dft", "known_error": "In our tests on 74 crystals, 83 quadrupole couplings of various elements lay typically 10% from the measured ones, and within 25% four times in five, though small ones can be far off."}, "notes": ["Spin–orbit coupling is left out, which can move the gradients at and beside Pt. In our tests it moved some heavy elements' by next to nothing, and Bi's in Bi₂Se₃ by over half."], "caution": "Some of these results are doubtful; see the notes after them.", "structure": {"cell": {"a": 2.764, "c": 11.229}, "sites": [["Pt", "2g", 0, 0, 0.3395], ["Pt", "2h", 0.5, 0.5, 0.1574], ["Cu", "1a", 0, 0, 0], ["Zn", "1d", 0.5, 0.5, 0.5]], "relaxed_in": "r²SCAN", "starting_structure": "a calculated one from the Alexandria database"}, "values": {"sites": null}, "ground_state": {"method": "r²SCAN", "program": "dft", "energy_above_hull_meV_per_atom": 36, "magnetic_order": "none"}, "notes_on_the_results": {"notes": ["The gradients are for atoms at rest. Vzz is the tensor's principal value of largest size, in 10²¹ V/m², and η its asymmetry. A site's number counts its element's sites in the structure's order. None is given as a value, since a gradient at Pt didn't settle.", "At Pt1, Vzz = +8.01 along c and η = 0.", "The gradient at Pt2 didn't settle, since its Vzz of about −0.08 changes by 0.11 on a coarser mesh of k-points.", "By Löwdin's projections, Pt1's d orbitals hold 9.15 electrons, and dxy + dx²−y² − (dxz + dyz)/2 − dz² is −0.09, with z along the axis of Vzz. These counts move charge from anions to cations, so they compare only between sites with like neighbours, and to about 0.03 electron. A positive imbalance makes Vzz more positive, but uneven p orbitals, which aren't counted, often outweigh it.", "Vzz at other sites: Cu −1.10, Zn −3.01.", "At another element's site that isn't called unsure, a coarser mesh of k-points may change the gradient by up to a quarter, or by 0.04 × 10²¹ V/m² where it is small."]}, "run_times": {"this_property": ["r²SCAN single point with electric field gradients (6 atoms, 4,410 k-points, 800 eV cutoff): 31 s on 16 vCPUs (AMD EPYC).", "r²SCAN single point with electric field gradients (6 atoms, 2,048 k-points, 800 eV cutoff): 45 s on 4 vCPUs (AMD EPYC).", "r²SCAN single point (6 atoms, 972 k-points): 23 s on 4 vCPUs (AMD EPYC).", "Together these used 13 vCPU-minutes."]}}